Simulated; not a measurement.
{"formula": "Ca3Ga2N4", "space_group": "C2/c", "property": "band gap", "method": {"name": "HSE06, without phonons or spin–orbit coupling, but for the values that name the coupling", "program": "dft", "known_error": "In our tests on 150 semiconductors to which it gave 1 to 4 eV, HSE06 missed the measured gap by 0.3 eV on average, and was up to about 1 eV too narrow in ionic ones."}, "structure": {"cell": {"a": 10.628, "b": 8.321, "c": 5.553, "beta": 91.19}, "sites": [["Ca", "4e", 0, 0.1016, 0.25], ["Ca", "8f", 0.1163, 0.3647, 0.5449], ["Ga", "8f", 0.203, 0.1192, 0.9054], ["N", "8f", 0.1178, 0.325, 0.0186], ["N", "8f", 0.158, 0.0812, 0.568]], "relaxed_in": "r²SCAN", "starting_structure": "a measured one from the Crystallography Open Database"}, "values": {"band_gap_eV": 3.18, "gap_type": "direct", "valence_top_at": "Γ", "conduction_bottom_at": "Γ", "least_direct_gap_eV": 3.18, "band_gap_with_spin_orbit_eV": 3.18}, "ground_state": {"method": "r²SCAN", "program": "dft", "energy_above_hull_meV_per_atom": 0, "band_gap_eV": 2.56, "magnetic_order": "none"}, "notes_on_the_results": {"notes": ["Spin–orbit coupling doesn't change the gap in r²SCAN on this structure, and so is taken not to change HSE06's."]}, "run_times": {"this_property": ["HSE06 single point (18 atoms, 36 k-points): 33 s on 16 vCPUs (AMD EPYC).", "r²SCAN+SOC single point with band energies (18 atoms, 36 k-points, with a search for the band edges): 3.8 min on 16 vCPUs (AMD EPYC).", "Together these used 70 vCPU-minutes.", "Of these, the runs added for a study of the band edges with spin–orbit coupling used 61 vCPU-minutes."]}}